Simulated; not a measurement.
{"formula": "Sc3ZrCu2", "space_group": "P4mm", "property": "optical response and colour of a metal", "method": {"name": "r²SCAN", "program": "dft", "known_error": "In our tests on 21 metals, its reflectance near 633 nm missed the measured one by 4 percentage points in the median, but by 19 to 28 in copper, TiN and AuAl₂, and in an earlier test by 38 in VN."}, "notes": ["The spectrum is that of independent particles, without local fields or spin–orbit coupling. The free electrons' damping isn't calculated, but taken as 0.1 eV. The transitions between bands are smeared by 0.1 eV, and their lifetimes, which would smooth peaks and dips, are left out.", "A reflectance is a flat surface's at normal incidence, and the colour is that of its mirror reflection in daylight. They and ε are means over polarisations. The film is free-standing and has that mean ε, and the sunlight is AM1.5G. The sphere is far smaller than the wavelength, and a value for a range is a mean over photon energy.", "r²SCAN puts the filled d bands of Cu too high, so any transitions from them begin too low, in a true metal by some tenths of an eV. These are the figures of the magnetic order that is given, and can change much with that order. The plasma energy and colour can be far off if the moments are false.", "The lowest plasmon is taken as the first energy at which ε₁ rises through zero with an ε₂ under 2, or under 5 if that zero is sharp. The strongest peak of energy loss can lie far higher. Over 8 eV ε₁ often grazes zero, so the plasmon can be many eV wide, and another zero could have counted. Its energy hasn't been tested against measurement.", "The remaining notes are on the crystal's structure and ground state.", "r²SCAN can give a metal moments that are too large, or that the real one lacks, and can choose the wrong order."], "caution": "The crystal's structure or ground state is in some doubt; see the notes after the results.", "values": {"unscreened_plasma_energy_of_free_electrons_eV": 2.87, "least_unscreened_plasma_energy_over_polarisations_eV": 2.02, "polarisation_of_plasmon_and_onset": "across c", "lowest_plasmon_eV": 13.52, "interband_onset_eV": null, "reflectance_percent": {"450 nm": 49, "550 nm": 57, "633 nm": 57, "650 nm": 57}, "permittivity_at_633_nm": {"ε1": -3.9, "ε2": 18}, "interband_ε2": {"0.5 eV": 80, "0.75 eV": 52, "1 eV": 35, "1.25 eV": 25, "1.5 eV": 20, "2 eV": 18, "3 eV": 8.4, "5 eV": 6.6}, "plasmonic_quality_−ε1/ε2_at_633_nm": 0.21, "colour_CIELAB": {"L*": 80, "a*": -2, "b*": 7, "C*": 7}, "sunlight_absorbed_by_an_opaque_piece_percent": 41, "daylight_through_a_10_nm_film_percent": 28, "width_of_hyperbolic_range_eV": 0.0, "absorption_of_a_small_sphere_in_water_um2_per_um3": {"400 to 700 nm": 22, "700 to 1350 nm": 6.0}, "mean_interband_ε2_from_800_to_2500_nm": 39}, "structure": {"cell": {"a": 3.222, "c": 11.267}, "sites": [["Sc", "1a", 0, 0, 0], ["Sc", "1a", 0, 0, 0.2916], ["Sc", "1b", 0.5, 0.5, 0.5014], ["Zr", "1b", 0.5, 0.5, 0.7996], ["Cu", "1a", 0, 0, 0.6449], ["Cu", "1b", 0.5, 0.5, 0.1489]], "relaxed_in": "r²SCAN", "starting_structure": "a calculated one from the Open Quantum Materials Database"}, "ground_state": {"method": "r²SCAN", "program": "dft", "energy_above_hull_meV_per_atom": 79, "magnetic_order": "ferromagnetic"}, "notes_on_the_results": {"notes": ["The free electrons' plasma energy is 2.87 eV (3.2 across c and 2.0 along c). The plasmon is given for light polarised across c, where the crystal conducts best. That polarisation's ε₁ first rises through zero at 1.48 eV, but with an ε₂ of 21 that is too damped to count as a plasmon. The lowest zero that is sharp, or has little loss, is the plasmon at 13.52 eV.", "Up to 8 eV, the mean ε₂ of the transitions between bands has a local peak of 5.0 at 7.6 eV. For light polarised across c, the ε₂ of the transitions between bands is already over 1 at 0.3 eV, the lowest energy that is looked at, so no onset is given. A clear window, in which it stays under 1 just above the plasmon, is looked for only where the plasmon lies under 5 eV.", "At 633 nm, depending on the polarisation, it reflects 56% across c and 59% along c, a contrast of 3 points.", "Between 0.5 and 5 eV, a small sphere of it in water absorbs with its most prominent peak at 3.12 eV, where its cross-section for each volume is 40 μm² per μm³ and ε is −0.46 + 6.8i for the polarisation that absorbs most. By 5 eV that cross-section has risen further, to 72. The sphere's plasmon needs ε₁ near −3.5 and a small ε₂.", "From 3.74 eV to 4.21 eV, ε₁ is negative for one polarisation and positive for another, and that is the widest of several such stretches. But to count as hyperbolic it has to be larger in size than ε₂ in both, and no such range is 0.05 eV wide. Within that stretch it comes nearest at 3.97 eV, where ε is −0.70 + 9.2i across c and 0.65 + 8.3i along c.", "The remaining notes are on the crystal's structure and ground state.", "Another structure of this formula, one from Alexandria in space group P4/mmm, lies 49 meV per atom below the crystal."]}, "run_times": {"this_property": ["r²SCAN single point with independent-particle optics (6 atoms, 1,024 k-points, 99 bands, k·p interpolation between the k-points, spin-polarised): 7.9 min on 4 vCPUs (Intel Xeon)."]}}